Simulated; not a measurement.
{"formula": "Ni3IrZn", "space_group": "P2_1/c", "property": "relaxed structure and formation energy", "method": {"name": "r²SCAN", "program": "dft", "known_error": "On magnetic metals in our tests, it missed measured formation enthalpies by 0.08 eV per atom and volumes by 2% on average. Its competing phases and elements may have used any of our builds. Put on one zero, their energies agreed within 0.13 meV per atom in nine of ten, but about one magnetic run in fifty ended in another state."}, "notes": ["A learned potential took the relaxation's first steps, and DFT finished it. No distortion of lower symmetry was looked for, except any that an order of spins or orbitals brings, so the crystal may be unstable against one.", "The values with spin–orbit coupling rest on a further run, with no atom moved and the spins started along c. All the others leave it out.", "The hull is built from a list of measured and predicted phases of these elements, in the same method. Most of those were relaxed by a learned potential and then loosely by DFT, which in a few left the potential's cell as it was.", "In our tests the cohesive energies of 22 transition metals missed by 0.4 eV per atom on average, and a compound carries its elements' errors in proportion.", "The states at the Fermi level are averaged over about 0.1 eV.", "A label such as Ni1 counts that element's sites, in the structure's order.", "The formation energy is relative to ferromagnetic fcc Ni, fcc Ir and hcp Zn.", "Our list of phases has no other structure of this formula, so none was compared.", "r²SCAN can give a metal moments that are too large, or that the real one lacks, and can choose the wrong order."], "structure": {"cell": {"a": 5.698, "b": 7.228, "c": 8.066, "beta": 134.63}, "sites": [["Ni", "4e", 0.0093, 0.1256, 0.2544], ["Ni", "4e", 0.3988, 0.1236, 0.0459], ["Ni", "4e", 0.4008, 0.6241, 0.0499], ["Ir", "4e", 0.2003, 0.1244, 0.6549], ["Zn", "4e", 0.2027, 0.6248, 0.6566]], "relaxed_in": "r²SCAN", "before_relaxation": {"source": "a calculated one from the Alexandria database", "space_group": "P2_1/c", "cell": {"a": 5.75, "b": 7.291, "c": 8.128, "beta": 134.34}, "sites": [["Ni", "4e", 0.0114, 0.1276, 0.2574], ["Ni", "4e", 0.3983, 0.1229, 0.045], ["Ni", "4e", 0.4034, 0.6262, 0.053], ["Ir", "4e", 0.1971, 0.1233, 0.6535], ["Zn", "4e", 0.2047, 0.6242, 0.658]]}}, "values": {"formation_energy_eV_per_atom": -0.088, "energy_above_hull_meV_per_atom": 22, "cohesive_energy_eV_per_atom": 4.6, "band_gap_eV": 0.0, "states_at_fermi_level_per_eV_per_atom": 0.77, "unenhanced_sommerfeld_coefficient_mJ_per_K2_per_mol_of_atoms": 1.82, "density_g_per_cm3": 12.19, "volume_Å3_per_atom": 11.82, "magnetic_order": "ferromagnetic", "kind_of_order_is_decided_in_this_method": true, "net_moment_μB_per_formula_unit": 1.91, "formation_energy_with_spin_orbit_eV_per_atom": -0.094, "band_gap_with_spin_orbit_eV": 0.0, "states_at_fermi_level_with_spin_orbit_per_eV_per_atom": 0.79, "dimensions_of_bonding": 3, "is_polar": false, "nearest_neighbours_Å": {"Ni–Ir": 2.49, "Ni–Zn": 2.51}, "neighbours": {"Ni1": "3 Ir (1 at 2.51, 1 at 2.54 and 1 at 2.58 Å), 3 Zn (1 at 2.52, 1 at 2.54 and 1 at 2.61 Å) and 6 Ni at 2.52 to 2.59 Å [cuboctahedron]", "Ni2": "3 Ir (1 at 2.49, 1 at 2.55 and 1 at 2.60 Å), 6 Ni at 2.50 to 2.59 Å and 3 Zn (2 at 2.56 and 1 at 2.58 Å) [cuboctahedron]", "Ni3": "3 Zn (1 at 2.51, 1 at 2.54 and 1 at 2.58 Å), 6 Ni at 2.52 to 2.59 Å and 3 Ir (1 at 2.55, 1 at 2.56 and 1 at 2.57 Å) [cuboctahedron]", "Ir": "9 Ni at 2.49 to 2.60 Å, 2 Zn at 2.57 and 2.60 Å and 1 Ir at 2.58 Å [cuboctahedron]", "Zn": "9 Ni at 2.51 to 2.61 Å, 2 Ir at 2.57 and 2.60 Å and 1 Zn at 2.60 Å [cuboctahedron]"}, "lowest_mixture_of_other_formulas": [{"formula": "NiIr", "space_group": "I4_1/amd", "share_of_atoms": 0.4, "formation_energy_eV_per_atom": -0.021, "structure_is_from": "Alexandria"}, {"formula": "NiZn", "space_group": "P4/mmm", "share_of_atoms": 0.4, "formation_energy_eV_per_atom": -0.254, "structure_is_from": "the Materials Project"}, {"formula": "Ni", "share_of_atoms": 0.2}], "energy_above_that_mixture_meV_per_atom": 22}, "run_times": {"relaxation_and_ground_state": ["The learned potential PET-OMat, first guess at the structure, which DFT may not use (20 atoms): 9 s on 4 vCPUs (Intel Xeon).", "r²SCAN single point (20 atoms, 36 k-points, spin-polarised): 41 s on 4 vCPUs (Intel Xeon).", "r²SCAN single point, 45 runs: from 11 s (20 atoms, 200 k-points, light settings) to 3.3 min (40 atoms, 96 k-points, spin-polarised, light settings) on 16 vCPUs, summing to 56 min.", "r²SCAN relaxation, 5 runs (spin-polarised, 5 steps): from 66 s to 90 s (both of those: 40 atoms, 90 k-points) on 16 vCPUs (Intel Xeon), summing to 6.7 min.", "r²SCAN single point, 5 runs (20 atoms, 200 k-points, spin-polarised, light settings): 1.7 to 8.0 min each on 16 vCPUs, summing to 21 min.", "r²SCAN single point, 4 runs (20 atoms, 200 k-points, spin-polarised, light settings): 4.7 to 10 min each on 32 vCPUs (Intel Xeon), summing to 30 min.", "r²SCAN single point with band energies, 2 runs (20 atoms, 360 k-points, bands at 146 k-points, spin-polarised): 69 s to 2.4 min each on 16 vCPUs (Intel Xeon).", "r²SCAN single point with density of states (20 atoms, 72 k-points, 576-point k-mesh for the density of states, spin-polarised): 53 s on 16 vCPUs (Intel Xeon).", "r²SCAN+SOC single point with density of states (20 atoms, 72 k-points, 576-point k-mesh for the density of states): 3.2 min on 16 vCPUs (Intel Xeon).", "Together these used 40 vCPU-hours."]}}